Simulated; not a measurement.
{"title": "Diffusion of O through Ta₄N₅, as an interstitial", "series": ["Light impurities in Ta₄N₅, between the sites", "O in conducting nitrides, between the sites"], "method": "Plane-wave PAW DFT in VASP 6.6.1, in a neutral periodic cell of the ideal crystal, of fixed size, with no spin–orbit coupling. The supercells have no spin, though PBEsol tested the guest's main structures for a moment. The learned potentials PET-MAD-S 1.6 and PET-OMat-S 1.0 proposed structures and shaped the optimiser's steps, and give none of the values. r²SCAN relaxed them with quicker settings: a coarse 2×2×2 k-mesh, a smearing of 0.2 eV, a cutoff of 400 eV, and softer PAW datasets, some with fewer semicore shells. Those also gave the guest's force constants, by central differences with the host held still. Its final energies are single points at 500 eV, with the recommended or harder datasets, on a 5×5×5 mesh in the coarse mesh's density (Harris's energy), extrapolated from a smearing of 0.1 eV to none. For those each structure was given any symmetry that it had within 0.1 Å, and stretched to those datasets' lattice, which was relaxed at 800 eV. r²SCAN+rVV10, PBEsol and RPBE gave single points at those structures on the coarse mesh, stretched to each one's own lattice (for r²SCAN+rVV10 only to first order, by the pressure), and take r²SCAN's correction for the mesh and its force constants. Each relaxed its own gases and elements.", "search": "Between them the potentials found 70 forms and tried 360 paths. r²SCAN's runs on those that could matter numbered 84 for single points, 2 for relaxations and 7 for searches for saddles. Each new saddle that converged was followed down to its ends. Twenty random cases were searched again, harder and from another seed but with the same potentials. They gave no path that was over 0.02 eV (1%) lower. The guest may push out a host atom that stays near, but the crystal has no other defect. In a real film, grain boundaries are often much faster than the lattice.", "definitions": "A migration barrier is the highest saddle of the lowest path found on which the guest can travel without end in those directions, over its lowest form. Directions are on the conventional cell's three axes. The diffusivity is a lone interstitial's, from harmonic transition-state theory for each hop found, summed over the crystal's network of them. It counts only the guest's own vibrations, and leaves out the host's, tunnelling, recrossing, expansion, melting and changes of phase. The theory fails where a barrier is under a few kT, and an error of 0.1 eV is 0.75 decades at 400 °C. The activation energy and D₀ are those of the tangent to ln D against 1/kT. The permeability is the interstitials' steady flux times a film's thickness, with 1 bar of each named gas on one side and no guest on the other. It assumes a dilute solution, surfaces in equilibrium with the gases, and that no compound of the guest forms, so under a reactive gas it's only a coefficient, to be scaled down to the guest's real activity. A relaxation volume is the defect's swelling of the crystal at a fixed shape: the rise in the cell's pressure times its volume, over the bulk modulus for an even scaling of the perfect crystal. A free crystal's can differ much where the crystal is anisotropic or its atoms shift under pressure, and a small one even in sign. The strain energy is roughly what the even swelling would release, and hasn't been taken off.", "known_errors": "The main method was set against measurements of B, C, N or O in compounds: 1 of its activation energies was off by 8% (0.17 eV too high). That had too few cases for a verdict. Any other quantity here is unchecked. In tests, a still finer mesh moved barriers by up to 0.04 eV (3%) in eight cases, harder datasets at 600 eV by up to 0.01 eV (1%) in six, and a self-consistent density by as much in five. The fine mesh's own correction can be 0.2 eV (about 10%), so the path that the coarse one chose may not be quite the lowest. The cell's size wasn't tested. Relaxation volumes come from the coarse mesh, and were up to 12% off for five interstitials, and probably about 20% for copper's vacancy, though one doubtful test gave 50%. A hop that seemed to lie well under the highest had only one single point, which can miss its top.", "host": {"name": "Ta₄N₅", "structure": "rock salt with ordered vacancies on a fifth of the metal sites", "space_group": "I4/m (87)", "r²SCAN lattice constants, Å": [6.871, 6.871, 4.273], "r²SCAN bulk modulus, under a uniform stretch with no relaxation, GPa": 336, "supercell": "135 sites, about 13 Å or more from their images", "formation energy, eV per atom": {"r²SCAN": -1.24, "r²SCAN+rVV10": -1.31, "PBEsol": -1.26, "RPBE": -0.89}, "r²SCAN mean Bader charges, e": {"Ta": 2.13, "N": -1.7}}, "traps": "In r²SCAN, the N vacancy binds this guest by 4.81 eV. In r²SCAN, the Ta vacancy binds this guest by 0.63 eV. That vacancy isn't a plain one: with the guest a host atom leaves its site. With vacancies in equilibrium, r²SCAN has at most about 10^-16 of the guests as interstitials at 400 °C. So a measured diffusivity would be that much lower, unless the guest moves faster with vacancies, which wasn't calculated. Such traps lower the effective diffusivity, but not the steady permeation by interstitials.", "values": {"migration barrier along [0 0 1], eV": {"static": {"r²SCAN": 2.01, "r²SCAN+rVV10": 2.11, "PBEsol": 1.82, "RPBE": 1.64}, "with zero-point energies": {"r²SCAN": 1.98, "r²SCAN+rVV10": 2.09, "PBEsol": 1.8, "RPBE": 1.62}}, "migration barrier in all three dimensions, eV": {"static": {"r²SCAN": 2.49, "r²SCAN+rVV10": 2.61, "PBEsol": 2.69, "RPBE": 2.28}, "with zero-point energies": {"r²SCAN": 2.46, "r²SCAN+rVV10": 2.58, "PBEsol": 2.67, "RPBE": 2.25}}, "agreement": "r²SCAN, r²SCAN+rVV10, PBEsol and RPBE put the lowest static barrier from 1.64 to 2.11 eV, a spread of 23% of r²SCAN's value.", "diffusivity in the fastest direction": {"direction, in r²SCAN at 400 °C": "along [0 0 1]", "log₁₀ D, with D in m²/s": {"100 °C": {"r²SCAN": -33.3, "r²SCAN+rVV10": -34.8, "PBEsol": -30.8, "RPBE": -28.4}, "400 °C": {"r²SCAN": -21.3, "r²SCAN+rVV10": -22.1, "PBEsol": -19.9, "RPBE": -18.5}, "800 °C": {"r²SCAN": -15.7, "r²SCAN+rVV10": -16.2, "PBEsol": -14.8, "RPBE": -13.9}}, "activation energy at 400 °C, eV": {"r²SCAN": 2.01, "r²SCAN+rVV10": 2.11, "PBEsol": 1.82, "RPBE": 1.64}, "log₁₀ D₀ at 400 °C, with D₀ in m²/s": {"r²SCAN": -6.2, "r²SCAN+rVV10": -6.2, "PBEsol": -6.2, "RPBE": -6.2}}, "diffusivity in the slowest direction": {"direction, in r²SCAN at 400 °C": "within the (0 0 1) plane", "log₁₀ D, with D in m²/s": {"100 °C": {"r²SCAN": -39.7, "r²SCAN+rVV10": -41.3, "PBEsol": -42.4, "RPBE": -36.8}, "400 °C": {"r²SCAN": -24.8, "r²SCAN+rVV10": -25.6, "PBEsol": -26.2, "RPBE": -23.2}, "800 °C": {"r²SCAN": -17.9, "r²SCAN+rVV10": -18.4, "PBEsol": -18.7, "RPBE": -16.9}}, "activation energy at 400 °C, eV": {"r²SCAN": 2.47, "r²SCAN+rVV10": 2.6, "PBEsol": 2.69, "RPBE": 2.26}, "log₁₀ D₀ at 400 °C, with D₀ in m²/s": {"r²SCAN": -6.3, "r²SCAN+rVV10": -6.2, "PBEsol": -6.1, "RPBE": -6.2}}, "log₁₀ of the permeability in the fastest direction, in atoms m⁻¹ s⁻¹": {"under O₂": {"100 °C": {"r²SCAN": -17.7, "r²SCAN+rVV10": -17.9, "PBEsol": -22.0, "RPBE": -22.2}, "400 °C": {"r²SCAN": -2.0, "r²SCAN+rVV10": -2.1, "PBEsol": -4.4, "RPBE": -4.5}, "800 °C": {"r²SCAN": 5.4, "r²SCAN+rVV10": 5.3, "PBEsol": 3.9, "RPBE": 3.8}}, "under H₂O and H₂": {"100 °C": {"r²SCAN": -46.0, "r²SCAN+rVV10": -46.2, "PBEsol": -52.4, "RPBE": -48.9}, "400 °C": {"r²SCAN": -16.5, "r²SCAN+rVV10": -16.6, "PBEsol": -20.0, "RPBE": -18.1}, "800 °C": {"r²SCAN": -2.7, "r²SCAN+rVV10": -2.8, "PBEsol": -4.9, "RPBE": -3.7}}}}, "the lowest form, in r²SCAN": {"form": "The guest lies 1.7 Å from the nearest site, which is one of N.", "guest's nearest atoms' distances, Å": {"Ta": [2.02, 2.03, 2.04], "N": [2.15, 2.17, 2.18, 2.53]}, "guest's Bader charge, e": -1.07, "guest's Bader volume, Å³": 9.0, "quanta of the guest's vibrations, meV": [65, 83, 84], "relaxation volume, Å³": 8.3, "strain energy of the fixed cell, eV": 0.05, "atoms around the guest (x y z from it, Å)": "Ta 0.20 -1.46 -1.38; Ta -0.99 1.11 -1.38; Ta -1.67 -0.89 0.76; N -1.50 1.28 0.86; N 1.01 0.51 -1.85; N 0.27 -1.99 0.83; N -1.93 -0.86 -1.39; N 0.85 0.44 2.87; N 1.49 2.57 0.69; N 2.99 -0.22 0.69; Ta 2.82 -0.27 -1.49; Ta 1.64 2.41 -1.48; Ta 0.17 -1.51 2.89; Ta -1.08 1.16 2.95; Ta -0.67 3.21 0.75; Ta 2.38 -2.31 0.78; N 2.19 -2.35 -1.37"}, "the highest saddle for travel along [0 0 1], in r²SCAN": {"on a hop in which": "the guest moves 1.09 Å", "form": "The guest lies 0.75 Å from the nearest site, which is one of N. Site with no atom of its own within 0.7 Å: N (0.8 Å from the guest). An atom of N (1.4 Å from the guest) lies off the sites, or shares one.", "guest's nearest atoms' distances, Å": {"N": [1.36]}, "guest's Bader charge, e": -0.89, "guest's Bader volume, Å³": 9.1, "quanta of the guest's vibrations across the path, meV": [79, 109], "relaxation volume, Å³": 14.0, "strain energy of the fixed cell, eV": 0.14, "atoms around the guest (x y z from it, Å)": "N 1.19 0.55 -0.34; Ta -0.27 -1.99 -0.25; Ta -1.61 1.20 -0.24; N -2.20 -1.02 -0.23; N -1.54 0.93 1.90; N -0.01 -1.90 1.90; N -1.47 0.90 -2.33; Ta 2.85 -0.56 -0.25; Ta 1.58 2.48 -0.27; N 0.02 -1.83 -2.34; N 1.88 -2.42 -0.23; N -0.59 3.02 -0.24; Ta -2.10 -1.22 1.94; N 1.30 2.46 1.87; N 2.81 -0.33 1.87; Ta -2.08 -1.22 -2.39"}, "the highest saddle for travel in all three dimensions, in r²SCAN": {"on a hop in which": "the guest moves 1.95 Å and an atom of N moves 1.65 Å", "form": "The guest lies 1.36 Å from the nearest site, which is one of N. Site with no atom of its own within 0.7 Å: N (1.4 Å from the guest). An atom of N (2.2 Å from the guest) lies off the sites, or shares one.", "guest's nearest atoms' distances, Å": {"Ta": [1.9, 1.94, 1.94], "N": [2.22, 2.23, 2.34, 2.38]}, "guest's Bader charge, e": -1.17, "guest's Bader volume, Å³": 8.5, "quanta of the guest's vibrations across the path, meV": [79, 101], "relaxation volume, Å³": 15.9, "strain energy of the fixed cell, eV": 0.18, "atoms around the guest (x y z from it, Å)": "Ta -0.89 -0.83 1.46; Ta 0.06 1.68 -0.97; Ta 1.12 -1.24 -0.99; N -1.47 -0.99 -1.33; N -0.28 1.76 1.34; N 1.28 -1.44 1.33; N 1.94 0.87 -1.07; N -2.79 0.19 1.24; N -2.15 2.13 -0.91; Ta -3.08 0.11 -0.87; Ta -0.82 -0.62 -3.12; N -1.57 -2.69 1.30; N -0.24 1.49 -3.04; N 0.57 -3.24 -0.89; Ta -2.25 2.37 1.16"}, "path": {"about": "These hops can be repeated without end, with any steps between forms that differ by under 0.35 Å, which are taken to have no barrier and aren't listed. Energies here are r²SCAN's with the quicker settings, which can be 0.1 eV or more off, over form A, which is the lowest. A form with no energy wasn't fully relaxed in DFT, and its shape may be a learned potential's.", "forms": {"A": {"energy, eV": 0.0, "form": "The guest lies 1.7 Å from the nearest site, which is one of N.", "guest's nearest atoms' distances, Å": {"Ta": [2.02, 2.03, 2.04], "N": [2.15, 2.17, 2.18, 2.53]}}, "B": {"energy, eV": null, "form": "The guest lies 1.11 Å from the nearest site, which is one of N.", "guest's nearest atoms' distances, Å": {"N": [1.46]}}, "C": {"energy, eV": null, "form": "The guest lies 0.71 Å from the nearest site, which is one of N. Site with no atom of its own within 0.7 Å: N (0.7 Å from the guest). An atom of N (1.3 Å from the guest) lies off the sites, or shares one.", "guest's nearest atoms' distances, Å": {"N": [1.32]}}}, "hops": [{"from": "A", "to": "B", "top, eV": null, "note": "No saddle was shown to join these forms. The path is a learned potential's or a straight one, which DFT checked only by single points."}, {"from": "B", "to": "C", "in which": "the guest moves 1.09 Å", "top, eV": 1.78}, {"from": "C", "to": "B", "in which": "the guest moves 1.09 Å", "top, eV": 1.78}, {"from": "B", "to": "A", "top, eV": null, "note": "No saddle was shown to join these forms. The path is a learned potential's or a straight one, which DFT checked only by single points."}, {"from": "A", "to": "A", "top, eV": null, "note": "No saddle was shown to join these forms. The path is a learned potential's or a straight one, which DFT checked only by single points."}]}, "run_times": ["a perfect crystal, relaxed in r²SCAN in VASP, 3 runs (1 to 9 atoms): 60 to 4,619 s each on 32 vCPUs (AMD EPYC).", "a perfect crystal, relaxed in PBEsol in VASP, 2 runs (1 to 9 atoms): 65 to 3,890 s each on 32 vCPUs (AMD EPYC, Intel Xeon).", "a perfect crystal, relaxed in RPBE in VASP, 2 runs (1 to 9 atoms): 53 to 4,510 s each on 32 vCPUs (AMD EPYC).", "a perfect crystal, relaxed in r²SCAN+rVV10 in VASP, 2 runs (1 to 9 atoms): 73 to 2,811 s each on 32 vCPUs (AMD EPYC).", "a reference gas, relaxed in r²SCAN in VASP, with its vibrations, 4 runs (2 to 3 atoms): 197 to 478 s each on 16 vCPUs (AMD EPYC).", "a reference gas, relaxed in PBEsol in VASP, with its vibrations, 4 runs (2 to 3 atoms): 131 to 297 s each on 16 vCPUs (AMD EPYC, Intel Xeon).", "a reference gas, relaxed in RPBE in VASP, with its vibrations, 4 runs (2 to 3 atoms): 90 to 297 s each on 16 vCPUs (AMD EPYC, Intel Xeon).", "a reference gas, relaxed in r²SCAN+rVV10 in VASP, with its vibrations, 4 runs (2 to 3 atoms): 550 to 1,448 s each on 16 vCPUs (AMD EPYC).", "single points in r²SCAN and r²SCAN+rVV10 in VASP, with Bader charges by critic2, and r²SCAN's levels on the fine mesh, 7 runs (135 to 136 atoms): 3,514 to 16,293 s each on 32 vCPUs (AMD EPYC, Intel Xeon).", "a PBEsol single point in VASP, on the coarse mesh, 7 runs (135 to 136 atoms): 1,024 to 1,358 s each on 16 vCPUs (AMD EPYC, Intel Xeon).", "a RPBE single point in VASP, on the coarse mesh, 7 runs (135 to 136 atoms): 845 to 1,502 s each on 16 vCPUs (AMD EPYC, Intel Xeon).", "a search for forms and paths with the learned potential PET-MAD-S 1.6, which only proposes structures (136 atoms): 3,423 s on 8 vCPUs (AMD EPYC).", "a search for forms and paths with the learned potential PET-OMat-S 1.0, which only proposes structures (136 atoms): 2,751 s on 8 vCPUs (AMD EPYC).", "the choice of the next runs, with any further paths from the learned potential PET-MAD-S 1.6, 9 runs: 2 to 7 s each on 4 vCPUs (AMD EPYC, Intel Xeon).", "a r²SCAN single point in VASP, to screen a proposed structure, 84 runs (136 atoms): 583 to 2,819 s each on 16 vCPUs (AMD EPYC, Intel Xeon).", "a r²SCAN relaxation in VASP, with the guest's force constants, 2 runs (136 atoms): 3,449 to 3,752 s each on 32 vCPUs (AMD EPYC).", "a r²SCAN search for a saddle in VASP, with the guest's force constants and a descent to its ends, 6 runs (136 atoms): 4,549 to 9,502 s each on 32 vCPUs (AMD EPYC, Intel Xeon).", "a r²SCAN search for a saddle in VASP, from an elastic band, with the guest's force constants and a descent to its ends (136 atoms): 14,802 s on 32 vCPUs (AMD EPYC).", "PBEsol single points in VASP, with and without spin, 2 runs (136 atoms): 2,658 to 2,683 s each on 16 vCPUs (AMD EPYC)."]}